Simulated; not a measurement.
{"formula": "Na2AcPuTe4", "space_group": "P2/m", "property": "magnetic ordering temperature, exchange couplings and magnons", "method": {"name": "r²SCAN+rVV10 fit to collinear orders' energies, with a classical Monte Carlo", "program": "The DFT code and UppASD 6.0.2", "known_error": "Our tests had too few crystals with such spins to give its error."}, "notes": ["These values belong to the calculated collinear order, which may well not be the real one, and another order would have others.", "The couplings are from the energies of collinear orders, with the relaxed crystal held. 20 runs were made, in cells of up to 32 atoms. The k-meshes have 24 to 48 points.", "The Curie–Weiss temperature is much rougher than an ordering temperature, and can have the wrong sign where couplings compete.", "With the same couplings, quantum spins S would have mean-field and Curie–Weiss temperatures (S + 1)/S times as large as these classical ones.", "The remaining notes are on the crystal's structure and ground state.", "A partly filled 5f shell has several states in r²SCAN, and a calculation can end in one that is up to 0.1 eV per atom above the lowest, with another gap and another ranking of the magnetic orders.", "r²SCAN+rVV10 can choose the wrong magnetic order, or give one to a crystal that really has none."], "caution": "Some of these results are doubtful; see the notes after them.", "structure": {"cell": {"a": 7.871, "b": 4.656, "c": 8.005, "beta": 110.04}, "sites": [["Na", "1a", 0, 0, 0], ["Na", "1f", 0, 0.5, 0.5], ["Ac", "1e", 0.5, 0.5, 0], ["Pu", "1g", 0.5, 0, 0.5], ["Te", "2m", 0.2497, 0, 0.7377], ["Te", "2n", 0.2582, 0.5, 0.2649]], "relaxed_in": "r²SCAN+rVV10", "starting_structure": "a calculated one from the Alexandria database"}, "values": {"curie_temperature_K": null}, "ground_state": {"method": "r²SCAN+rVV10", "program": "dft", "energy_above_hull_meV_per_atom": 8, "magnetic_order": "ferromagnetic", "kind_of_order_is_decided_in_this_method": false}, "notes_on_the_results": {"notes": ["The fit is too poor for any of the figures below to be given as a value. Such a misfit comes from couplings of more than two spins, from orbitals that are filled differently in different orders, or from longer couplings than could be fitted.", "They are fitted to E = −Σ J e·e over pairs of unit vectors, so a positive J favours parallel spins. There are 7 couplings, out to 9.3 Å, which take in those of longer bonds. Of the couplings, 5 are too small to tell from none, and taken as none. The fit misses the energies by 0.90 meV per spin, where those energies span 5.1 meV per spin. The spins are Pu 5.0 μB, by the orders' net moments. Spin–orbit coupling is left out, and the functional describes the f moments of Pu badly, so what follows may be far from the truth.", "The chief couplings in meV, each with the first atom's number of such neighbours: Pu–Pu −1.20 (2 at 7.87 Å), +0.49 (4 at 9.15 Å).", "All of one atom's couplings add up to: Pu −0.45 meV.", "Cooled in UppASD, the model ends in a spiral or canted state, 2.4 meV per spin below this order. In that state the Pu–Pu pairs at 7.87 Å that are parallel in this order have a mean cosine of −1.00.", "In a classical Monte Carlo (UppASD) the cooled state orders at 8.4 K, against 17 K in mean field. That state isn't the collinear order that was calculated. In one direction its order has next to no stiffness, since its layers or chains are hardly coupled or since couplings cancel, and a lone layer or chain of such spins never quite orders. So the Monte Carlo's figure is only an estimate: the temperature at which the order spreads across the finite sample that was simulated, or across one of its layers. Whether and where the real crystal orders would depend on its anisotropy and on quantum fluctuations, which are left out. The Curie–Weiss temperature is −1.7 K for these classical spins.", "The remaining notes are on the crystal's structure and ground state.", "The ground state's moments on plutonium are the spins alone, without the orbital moments that spin–orbit coupling brings. The real moments on plutonium, and their order, may be quite different, or they may vanish.", "The magnetic order is undecided, since the lowest states are too close to rank with confidence.", "The gap depends on the order: in r²SCAN+rVV10 and on the same k-points, another state, with opposed spins and no net moment, has a gap that is 0.37 eV wider.", "In r²SCAN+rVV10, a gap as narrow as this crystal's is often half the real one, or less."]}, "run_times": {"this_property": ["r²SCAN+rVV10 single point, 20 runs (spin-polarised): from 65 s (16 atoms, 40 k-points) to 7.6 min (32 atoms, 24 k-points) on 16 vCPUs, summing to 65 min.", "UppASD, classical Heisenberg Monte Carlo temperature scan with the model's ground state (1 spin and 3 couplings per cell, supercells of some thousands of spins): 57 s on 16 vCPUs (AMD EPYC).", "Together these used 18 vCPU-hours."]}}